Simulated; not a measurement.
{"formula": "Tl2PdF5", "space_group": "P4/mmm", "property": "phonon spectrum", "method": {"name": "harmonic phonons by finite displacements in r²SCAN", "program": "Our DFT code for the forces and phonopy 4.13 for the interpolation, with our own scripts for the force constants and sums", "known_error": "In our tests of r²SCAN, 11 of 136 crystals with a measured structure had an imaginary mode, and in 7 crystals whose lowest mode was at 20i to 73i cm⁻¹, VASP's lay within 9 cm⁻¹ of it."}, "notes": ["The force constants are from frozen waves at 6 distinct wavevectors, on a superlattice that is at least 8 Å across.", "The LO–TO splitting is from Born charges and ε∞ found by perturbation theory in our DFT code with PBEsol+U, on the crystal as relaxed in PBEsol+U, with a U of 3.5 eV on Pd, so the longitudinal modes and the highest frequency are less sure than the rest.", "The optical frequencies at Γ are without the shift of the longitudinal modes.", "The zone's boundary is listed only where a wave doubles the cell.", "The dispersion's lines are in the reciprocal axes of the conventional cell, and run from Γ up to the wave that doubles the primitive cell. A point with * is interpolated, which is least sure for the lowest branches, and can make a real mode imaginary. At ζ = 0 the longitudinal modes have their shift for that direction. On a superlattice under 10 Å across, a low mode with * can be off by half or more, as one was in our test of HfVGe.", "A negative frequency is an imaginary one.", "The vibrations are calculated without spin–orbit coupling, which can shift them with such heavy atoms.", "The remaining notes are on the crystal's structure and ground state.", "r²SCAN can choose the wrong magnetic order, or give one to a crystal that really has none."], "caution": "Some of these results are doubtful; see the notes after them.", "values": {"has_imaginary_modes": true, "most_imaginary_frequency_cm-1": -9, "most_imaginary_at": "Z", "highest_frequency_cm-1": 560, "optical_frequencies_at_gamma_cm-1": [-8, 19, 36, 36, 59, 61, 61, 119, 119, 186, 186, 192, 232, 232, 232, 241, 405, 489, 507, 528, 528], "highest_longitudinal_frequency_at_gamma_cm-1": 555, "frequencies_at_zone_boundary_cm-1": {"Z": [-9, -9, 24, 24, 33, 49, 49, 49, 65, 72, 72, 148, 148, 164, 184, 197, 241, 241, 318, 350, 404, 490, 530, 530], "M": [-6, -6, 13, 38, 43, 51, 55, 78, 80, 80, 93, 93, 188, 198, 199, 199, 245, 257, 257, 424, 489, 502, 545, 545], "X": [-5, -1, 19, 29, 31, 38, 58, 62, 70, 85, 100, 113, 187, 195, 198, 231, 234, 239, 259, 412, 489, 505, 522, 560], "A": [10, 36, 36, 43, 43, 51, 67, 67, 76, 76, 89, 126, 177, 203, 206, 206, 227, 227, 284, 347, 428, 483, 526, 526], "R": [24, 26, 35, 44, 45, 50, 54, 56, 70, 72, 78, 146, 155, 187, 194, 200, 234, 235, 298, 348, 414, 486, 521, 540]}, "dispersion_cm-1": {"(ζ, 0, 0)": {"ζ = 0": [-8, 0, 0, 0, 19, 36, 39, 59, 61, 103, 119, 119, 186, 188, 192, 232, 232, 241, 247, 405, 489, 507, 528, 554], "ζ = 1/8*": [-8, 6, 6, 16, 21, 35, 41, 58, 62, 102, 116, 118, 186, 190, 192, 232, 233, 239, 250, 406, 489, 507, 527, 555], "ζ = 1/4*": [-7, 7, 11, 27, 28, 33, 50, 58, 62, 97, 110, 116, 186, 193, 193, 231, 236, 237, 254, 409, 489, 506, 525, 557], "ζ = 3/8*": [-6, 5, 17, 30, 31, 35, 58, 62, 62, 91, 103, 114, 187, 194, 196, 231, 235, 238, 257, 411, 489, 505, 523, 559], "ζ = 1/2": [-5, -1, 19, 29, 31, 38, 58, 62, 70, 85, 100, 113, 187, 195, 198, 231, 234, 239, 259, 412, 489, 505, 522, 560]}, "(ζ, ζ, 0)": {"ζ = 0": [-8, 0, 0, 0, 19, 36, 39, 59, 61, 103, 119, 119, 186, 188, 192, 232, 232, 241, 247, 405, 489, 507, 528, 554], "ζ = 1/8*": [-7, 7, 15, 20, 23, 38, 42, 57, 62, 101, 115, 116, 187, 190, 193, 225, 234, 245, 250, 408, 489, 506, 530, 552], "ζ = 1/4*": [-6, 6, 19, 35, 35, 42, 51, 55, 65, 95, 107, 107, 192, 193, 195, 212, 239, 251, 255, 415, 489, 504, 536, 548], "ζ = 3/8*": [-6, -3, 16, 40, 41, 46, 55, 66, 74, 88, 97, 98, 195, 197, 197, 199, 243, 255, 257, 422, 489, 503, 542, 545], "ζ = 1/2": [-6, -6, 13, 38, 43, 51, 55, 78, 80, 80, 93, 93, 188, 198, 199, 199, 245, 257, 257, 424, 489, 502, 545, 545]}, "(0, 0, ζ)": {"ζ = 0": [-8, 0, 0, 0, 36, 36, 59, 61, 61, 73, 119, 119, 186, 186, 192, 232, 232, 241, 247, 405, 507, 510, 528, 528], "ζ = 1/8*": [12, 13, 13, 35, 37, 37, 58, 60, 60, 81, 111, 111, 182, 182, 193, 233, 233, 233, 253, 405, 494, 504, 528, 528], "ζ = 1/4*": [19, 19, 24, 38, 38, 54, 55, 59, 59, 88, 88, 110, 170, 170, 195, 213, 236, 236, 270, 405, 452, 497, 529, 529], "ζ = 3/8*": [19, 19, 31, 33, 33, 51, 55, 55, 62, 70, 70, 146, 156, 156, 193, 196, 240, 240, 294, 393, 404, 492, 530, 530], "ζ = 1/2": [-9, -9, 24, 24, 33, 49, 49, 49, 65, 72, 72, 148, 148, 164, 184, 197, 241, 241, 318, 350, 404, 490, 530, 530]}}, "density_of_states": {"bin_width_cm-1": 40, "percent_of_modes": [18, 21, 9, 2, 13, 9, 6, 1, 0, 1, 5, 1, 5, 8], "percent_imaginary": 0.4}, "mean_frequency_cm-1": null, "zero_point_energy_meV_per_atom": null, "vibrational_entropy_J_per_K_mol_atoms": null, "isochoric_heat_capacity_J_per_K_mol_atoms": null}, "structure": {"cell": {"a": 5.997, "c": 4.242}, "sites": [["Tl", "2e", 0, 0.5, 0.5], ["Pd", "1a", 0, 0, 0], ["F", "1b", 0, 0, 0.5], ["F", "4j", 0.231, 0.231, 0]], "relaxed_in": "r²SCAN", "starting_structure": "a calculated one from the Alexandria database"}, "ground_state": {"method": "r²SCAN", "program": "our DFT code", "energy_above_hull_meV_per_atom": 44, "magnetic_order": "antiferromagnetic"}, "notes_on_the_results": {"notes": ["There are imaginary modes at 4 of the 6 wavevectors that were calculated. The lowest calculated mode is 9i cm⁻¹ at Z. It has 70% of its kinetic energy on F and 30% on Tl. F moves furthest. So the crystal would probably distort at 0 K, unless zero-point motion prevents it. Heat can make such a structure stable, which harmonic phonons can't show.", "The sums over the modes don't count as values, since they need every mode to be real. With every imaginary mode, which is 0.4% of all, taken as a real one of the same size, the sums over the zone give a mean frequency of 191 cm⁻¹, a zero-point energy of 35.6 meV per atom, and at 298 K an entropy of 40.3 and a heat capacity of 22.4 J/(K·mol of atoms). The lowest gap in the spectrum runs from 318 to 347 cm⁻¹.", "The forces are those of its calculated antiferromagnetic order at 0 K.", "The remaining notes are on the crystal's structure and ground state.", "Without a U, the gap in r²SCAN of a compound with moments on an open d shell can be several times too narrow."]}, "run_times": {"this_property": ["Our DFT code, r²SCAN single point (16 atoms, 96 k-points, spin-polarised): 31 s on 4 vCPUs (Intel Xeon).", "Our DFT code, r²SCAN single point, 27 runs (spin-polarised): from 7 s (16 atoms, 96 k-points) to 83 s (32 atoms, 48 k-points) on 16 vCPUs, summing to 13 min.", "Our DFT code, PBEsol+U single point, 4 runs (16 atoms, 3×3×3 k-mesh, spin-polarised): from 7 s to 11 s on 4 vCPUs (Intel Xeon), summing to 32 s.", "Our DFT code, PBEsol+U search for the lowest filling of the orbitals, 2 runs (16 atoms, 2×2×2 k-mesh, spin-polarised, light settings): 5 to 12 s each on 4 vCPUs (Intel Xeon).", "Our DFT code, PBEsol+U relaxation (16 atoms, 3×3×3 k-mesh, spin-polarised, 7 steps): 19 s on 4 vCPUs (Intel Xeon).", "Our DFT code, PBEsol+U relaxation (16 atoms, 5×5×5 k-mesh, spin-polarised, 3 steps): 10 s on 16 vCPUs (Intel Xeon).", "Our DFT code, PBEsol+U single point with band energies, 2 runs (16 atoms, 5×5×5 k-mesh, spin-polarised): 8 s (bands at 39 k-points) and 14 s (bands at 30 k-points) on 16 vCPUs.", "Our DFT code, PBEsol+U DFPT permittivity and Born charges with their ground state (16 atoms, 4×4×4 k-mesh, 6×6×6 k-mesh for the density and further k-points of its own for the field's response, spin-polarised): 1.9 min on 16 vCPUs (Intel Xeon).", "phonopy, phonon spectrum and thermal properties from given force constants (8 atoms): 2 s on 4 vCPUs (Intel Xeon).", "phonopy, phonon density of states from given force constants (8 atoms): 1 s on 4 vCPUs (Intel Xeon).", "phonopy, phonon dispersion from given force constants (8 atoms): 2 s on 4 vCPUs (Intel Xeon).", "Together these used 4.2 vCPU-hours."]}}